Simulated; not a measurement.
{"formula": "LaEuH5", "space_group": "I4_1md", "property": "electric field gradients and quadrupole couplings", "method": {"name": "r²SCAN", "program": "dft", "known_error": "In our tests on 74 crystals, none a known magnet or with a U, 83 quadrupole couplings lay typically 10% from the measured ones, but small ones can be far off, and in four salts with nearly degenerate d orbitals Fe's Mössbauer splittings were mostly 1.6 to 3 times too large."}, "notes": ["The gradients are for atoms at rest. Vzz is the tensor's principal value of largest size. A coupling is the size of eQVzz/h, for the isotope's tabulated quadrupole moment Q (Stone, IAEA, INDC(NDS)-0833, 2021). A site's number counts its element's sites in the structure's order.", "Spin–orbit coupling is left out, which can move the gradients at and beside Eu. In our tests it moved some heavy elements' by next to nothing, and Bi's in Bi₂Se₃ by over half.", "We haven't compared a gradient at Eu with measurement, so the known error doesn't cover it.", "The gradients are those of the magnetic state, whose order, uneven filling of the orbitals or slight distortion can give a site a gradient or an asymmetry that the structure's symmetry forbids. Where it makes a site's atoms differ, the largest is given. An NQR line leaves out the hyperfine field of that order, which would split it.", "Our tests had no ²H.", "The remaining notes are on the crystal's structure and ground state.", "r²SCAN can make the volume of a compound of divalent Eu 5% too small.", "r²SCAN can choose the wrong magnetic order in a metal."], "caution": "Some of these results are doubtful; see the notes after them.", "values": {"sites": {"La": {"Vzz_1e21_V_per_m2": -3.57, "asymmetry": 0.21, "Vzz_axis": "along c (towards a neighbouring H)", "isotope": "139La", "quadrupole_coupling_size_MHz": 17.8, "highest_NQR_line_MHz": 3.79}, "Eu": {"Vzz_1e21_V_per_m2": 0.88, "asymmetry": 0.82, "isotope": "151Eu", "quadrupole_coupling_size_MHz": 19.1, "highest_NQR_line_MHz": 5.21}, "H1": {"Vzz_1e21_V_per_m2": 0.13, "asymmetry": 0.41, "isotope": "2H", "quadrupole_coupling_size_MHz": 0.0087, "highest_NQR_line_MHz": 0.0074}, "H2": {"Vzz_1e21_V_per_m2": -0.09, "asymmetry": 0.85, "isotope": "2H", "quadrupole_coupling_size_MHz": 0.006, "highest_NQR_line_MHz": 0.0058}}}, "structure": {"cell": {"a": 5.611, "c": 11.052}, "sites": [["La", "4a", 0, 0, 0], ["Eu", "4a", 0, 0, 0.4732], ["H", "4a", 0, 0, 0.2314], ["H", "16c", 0.2197, 0.2479, 0.8612]], "relaxed_in": "r²SCAN", "starting_structure": "a calculated one, made by putting other elements into a structure from the Materials Project or the Crystallography Open Database and relaxing it with the learned potential PET-OMat"}, "ground_state": {"method": "r²SCAN", "program": "dft", "energy_above_hull_meV_per_atom": 0, "magnetic_order": "ferromagnetic"}, "notes_on_the_results": {"notes": ["At Eu, H1 and H2, a coarser mesh of k-points may change the gradient by up to a quarter, or by 0.04 × 10²¹ V/m² where it is small.", "Where the asymmetry is near 1, Vzz's sign and axis say little.", "The remaining notes are on the crystal's structure and ground state.", "r²SCAN puts europium's filled 4f states too high, which often closes a gap, and then makes its magnetic order unreliable. In that functional the crystal's electrons nearly fill whole bands, so the real one may well be a semiconductor."]}, "run_times": {"this_property": ["r²SCAN single point with electric field gradients, 2 runs (14 atoms, spin-polarised): 55 s (600 k-points) and 89 s (1,024 k-points) on 16 vCPUs (Intel Xeon)."]}}